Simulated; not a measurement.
{"formula": "HfRh5Ge", "space_group": "P4/mmm", "property": "relaxed structure and formation energy", "method": {"name": "r²SCAN", "program": "dft", "known_error": "On alloys and other crystals with few anions or none in our tests, it missed measured formation enthalpies by 0.05 eV per atom and volumes by 1.5% on average. Its competing phases and elements may have used any of our builds. Put on one zero, their energies agreed within 0.13 meV per atom in nine of ten, but about one magnetic run in fifty ended in another state."}, "notes": ["A learned potential took the relaxation's first steps, and DFT finished it. No distortion of lower symmetry was looked for, except any that an order of spins or orbitals brings, so the crystal may be unstable against one.", "The values with spin–orbit coupling rest on a further run, with no atom moved. All the others leave it out.", "The hull is built from a list of measured and predicted phases of these elements, in the same method. Most of those were relaxed by a learned potential and then loosely by DFT, which in a few left the potential's cell as it was.", "In our tests the cohesive energies of 22 transition metals missed by 0.4 eV per atom on average, and a compound carries its elements' errors in proportion.", "The states at the Fermi level are averaged over about 0.1 eV.", "A label such as Rh1 counts that element's sites, in the structure's order.", "The formation energy is relative to hcp Hf, fcc Rh and diamond Ge.", "Our list of phases has no other structure of this formula, so none was compared."], "structure": {"cell": {"a": 4.004, "c": 6.659}, "sites": [["Hf", "1a", 0, 0, 0], ["Rh", "1c", 0.5, 0.5, 0], ["Rh", "4i", 0, 0.5, 0.2843], ["Ge", "1d", 0.5, 0.5, 0.5]], "relaxed_in": "r²SCAN", "before_relaxation": {"source": "a calculated one from the Alexandria database", "space_group": "P4/mmm", "cell": {"a": 4.041, "c": 6.701}, "sites": [["Hf", "1a", 0, 0, 0], ["Rh", "1c", 0.5, 0.5, 0], ["Rh", "4i", 0, 0.5, 0.2837], ["Ge", "1d", 0.5, 0.5, 0.5]]}}, "values": {"formation_energy_eV_per_atom": -0.568, "energy_above_hull_meV_per_atom": 78, "cohesive_energy_eV_per_atom": 5.92, "band_gap_eV": 0.0, "states_at_fermi_level_per_eV_per_atom": 0.72, "unenhanced_sommerfeld_coefficient_mJ_per_K2_per_mol_of_atoms": 1.69, "density_g_per_cm3": 11.91, "volume_Å3_per_atom": 15.25, "magnetic_order": "none", "formation_energy_with_spin_orbit_eV_per_atom": -0.568, "band_gap_with_spin_orbit_eV": 0.0, "states_at_fermi_level_with_spin_orbit_per_eV_per_atom": 0.73, "dimensions_of_bonding": 3, "is_polar": false, "nearest_neighbours_Å": {"Rh–Ge": 2.46, "Hf–Rh": 2.76, "Rh–Rh": 2.76}, "neighbours": {"Hf": "12 Rh (8 at 2.76 and 4 at 2.83 Å) [cuboctahedron]", "Rh1": "8 Rh at 2.76 Å and 4 Hf at 2.83 Å [cuboctahedron]", "Rh2": "2 Ge at 2.46 Å (109° apart), 2 Hf at 2.76 Å and 7 Rh (2 at 2.76, 4 at 2.83 and 1 at 2.87 Å)", "Ge": "8 Rh at 2.46 Å [cube]"}, "lowest_mixture_of_other_formulas": [{"formula": "HfRh3", "space_group": "Pm-3m", "share_of_atoms": 0.571, "formation_energy_eV_per_atom": -0.779, "structure_is_from": "the Materials Project"}, {"formula": "Rh2Ge", "space_group": "Pnma", "share_of_atoms": 0.429, "formation_energy_eV_per_atom": -0.468, "structure_is_from": "the Materials Project"}], "energy_above_that_mixture_meV_per_atom": 78}, "notes_on_the_results": {"notes": ["No lower state came from starting with parallel or opposed spins."]}, "run_times": {"relaxation_and_ground_state": ["The learned potential PET-MAD, first guess at the structure, which DFT may not use (7 atoms): 21 s on 4 vCPUs (Intel Xeon).", "r²SCAN single point, 17 runs: from 8 s (7 atoms, 294 k-points, light settings) to 41 s (14 atoms, 196 k-points, spin-polarised, light settings) on 4 vCPUs (Intel Xeon), summing to 5.1 min.", "r²SCAN relaxation (7 atoms, 384 k-points, 5 steps): 24 s on 4 vCPUs (Intel Xeon).", "r²SCAN single point with band energies (7 atoms, 392 k-points, bands at 193 k-points): 20 s on 4 vCPUs (Intel Xeon).", "r²SCAN single point with density of states (7 atoms, 245 k-points, 1,960-point k-mesh for the density of states): 14 s on 4 vCPUs (Intel Xeon).", "r²SCAN+SOC single point with density of states (7 atoms, 245 k-points, 1,960-point k-mesh for the density of states): 13 s on 16 vCPUs (AMD EPYC).", "Together these used 29 vCPU-minutes."]}}